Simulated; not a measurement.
{"formula": "AgMg2InTe4", "space_group": "I-42m", "property": "point defect", "of": {"defect": "Mg vacancy"}, "method": {"name": "HSE06 supercell at one k-point, with the atoms held where r²SCAN+rVV10 left them after a search in PBEsol, and corrected for its size", "program": "VASP 6.6.1, with our DFT code for the band gap and the permittivities, and pydefect 0.10.1 for the correction", "known_error": "This sort of defect wasn't checked systematically, but donors' levels deeper than 0.1 eV were 0.3 eV from measured ones on average, and anion vacancies' 0.5 eV; it binds localised holes less deeply than our study in r²SCAN, by up to 2 eV in the widest gaps."}, "notes": ["Charges from +4 to −2 were calculated, in a supercell of 48 atoms whose images lie 12.1 Å apart. There, at one mean-value k-point, away from Γ, VASP relaxed 25 defect structures with PBEsol, and then, with r²SCAN+rVV10, the best at each charge that the defect held. A relaxation stops, often at its first step in the second functional, once it is predicted to gain under 4 meV more in the first or 8 meV in the second, and that gain is counted. One that runs out of steps may have up to 50 meV left. The size correction (after Kumagai and Oba) uses a static permittivity of 8.8 to 9.1 by axis.", "The remaining notes are on the crystal's structure and ground state.", "r²SCAN+rVV10 puts Cu's and Ag's filled d levels too high, so such a compound's gap is typically 0.6 to 1.1 eV too narrow, and can close.", "With spin–orbit coupling a gap in r²SCAN+rVV10 is usually too narrow, so it needn't be nearer the real one than the gap without."], "caution": "Some of these results are doubtful; see the notes after them.", "structure": {"cell": {"a": 6.484, "c": 12.718}, "sites": [["Ag", "2a", 0, 0, 0], ["Mg", "4d", 0, 0.5, 0.25], ["In", "2b", 0, 0, 0.5], ["Te", "8i", 0.2496, 0.2496, 0.1259]], "relaxed_in": "r²SCAN+rVV10", "starting_structure": "a calculated one from the Alexandria database"}, "values": {"host_band_gap_eV": 2.06, "stable_charges": null, "transition_levels": [{"charges": "+2/-1", "above_valence_band_eV": null, "below_conduction_band_eV": null}, {"charges": "-1/-2", "above_valence_band_eV": 0.77, "below_conduction_band_eV": 1.28}]}, "ground_state": {"method": "r²SCAN+rVV10", "program": "our DFT code", "energy_above_hull_meV_per_atom": 9, "magnetic_order": "none"}, "notes_on_the_results": {"notes": ["VASP then ran HSE06 on six of the defect's structures and on the perfect cell, with the atoms held. Those are the states that were stable in r²SCAN or might become so, and the hybrid hasn't tested any other charge. The valence-band top is the perfect cell's highest level, moved by r²SCAN's step from its k-point to the true top, and the gap of 2.1 eV is HSE06's by our DFT code. These values leave out spin–orbit coupling, which narrows the ground state's gap by 0.22 eV.", "As the Fermi level rises through the gap, the defect's charge seems to go from +2 to −1, then −2. (+2/−1) isn't settled: at a charge of 0, a further hole may well be held like the one before it, but this method can't show by how much. Whatever that state's energy, the charges +1 and −1 cross 0.01 eV above the valence-band top and 2.05 eV below the conduction-band bottom, so the acceptor level is at least that deep. The charge of +2 may not be stable at all, since the state at a charge of 0 may lie lower. (−1/−2) lies 0.77 eV above the valence-band top and 1.28 eV below the conduction-band bottom.", "Counting from the valence-band top, the study from r²SCAN+rVV10's energies, in the same gap, has (+2/0) not settled; (0/−1) not settled; (−1/−2) at 0.96 eV. That study's energy at a charge of −1 isn't plain r²SCAN's, whose self-interaction tends to spread a carrier. The trapped hole's energy is taken from its orbital, as calculated in the same structure without that carrier. Not all of that study's levels are settled.", "At a charge of −2, its 4 nearest Te (at first 2.78 Å away) move about 0.25 Å inwards. At a charge of −1, with one unpaired electron and 45% of the atoms' spin on one Te, its 4 nearest Te (at first 2.78 Å away) move by up to 0.3 Å inwards. At a charge of +2, one Te atom nearby moves 3.4 Å, into the empty site, and then has 3 Te at 2.95 to 3.00 Å.", "With self-interaction taken out, the study in r²SCAN traps a hole 0.96 eV from the valence-band top, at a charge of −1. Methods can differ by half an eV or more on such a carrier, even on one structure.", "At a charge of 0 at least one starting structure didn't settle, or rearranged the whole cell, and is left out. At a charge of 0 or above, the vacancy's holes can bond the anions around it in many ways. So further starting structures brought those anions together, or moved one towards the empty site. The most promising new structures, if any, were also relaxed in r²SCAN+rVV10, and count where it finds them clearly lower. A still lower one isn't ruled out.", "These further numbers aren't settled. By HSE06's own states, at +3, +2, +1, −1 and −2, (+2/−1) lies 0.36 eV above the valence-band top.", "At a charge of +2 it has in effect become Te on Mg's site beside a vacancy of Te. No barrier to that change was calculated, so a plain vacancy may persist, with other levels. Only the nearest neighbours are listed, so longer bonds may be left out.", "The study in r²SCAN has these doubts, which the hybrid hasn't tested. With the Fermi level at the valence-band top, In on Mg's site and a distant vacancy of In together cost 0.7 eV less, so there this vacancy may turn into such a pair. With the Fermi level at the conduction-band bottom, Ag on Mg's site and a distant vacancy of Ag together cost 0.5 eV less, so there this vacancy may turn into such a pair."]}, "run_times": {"this_property": ["Our DFT code, r²SCAN single point, 2 runs (8 atoms): 8 s (32 k-points) and 9 s (147 k-points) on 4 vCPUs.", "Our DFT code, r²SCAN single point with band energies, 3 runs (8 atoms): from 5 s (32 k-points, bands at 3 k-points) to 9 s (32 k-points, bands at 39 k-points) on 4 vCPUs, summing to 22 s.", "Our DFT code, HSE06 single point with band energies (8 atoms, 32 k-points, bands at 1 k-point): 38 s on 16 vCPUs (AMD EPYC).", "Our DFT code, r²SCAN DFPT Γ-point phonons, permittivity and Born charges with their ground state (8 atoms, 75 k-points, 7×7×7 k-mesh for the density and further k-points of its own for the field's response): 67 s on 16 vCPUs (AMD EPYC).", "pydefect, finite-size charge corrections, 35 runs: 2 to 3 s each on 4 vCPUs (AMD EPYC), summing to 78 s.", "Its runs, timed or not, include those on the perfect crystal, and the semilocal search for the defect's structures."]}}